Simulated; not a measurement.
{"formula": "Ba2ZnSb2", "space_group": "Ibam", "property": "point defect", "of": {"defect": "Ba on Zn's site"}, "method": {"name": "DD-RSH-CAM supercell at one k-point, with the atoms held where r²SCAN+rVV10 left them after a search in PBEsol, and corrected for its size", "program": "VASP 6.6.1, with our DFT code for the band gap and the permittivities, and pydefect 0.10.1 for the correction", "known_error": "This sort of defect wasn't checked systematically, but donors' levels deeper than 0.1 eV were 0.4 eV from measured ones on average, and anion vacancies' 0.2 eV."}, "notes": ["Charges from +2 to −2 were calculated, in a supercell of 50 atoms whose images lie 13.1 Å apart. There, at one mean-value k-point, away from Γ, VASP relaxed 13 defect structures with PBEsol, and then, with r²SCAN+rVV10, the best at each charge that the defect held. A relaxation stops, often at its first step in the second functional, once it is predicted to gain under 4 meV more in the first or 8 meV in the second, and that gain is counted. One that runs out of steps may have up to 50 meV left. The size correction (after Kumagai and Oba) uses a static permittivity of 16 to 23 by axis.", "An electron that might trap itself beside it wasn't sought. Only the nearest neighbours are listed, so longer bonds may be left out.", "The remaining notes are on the crystal's structure and ground state.", "Without spin–orbit coupling, a narrow gap in r²SCAN+rVV10 of a compound of Sb, Te, Hg or Tl can be too wide as well as too narrow.", "With spin–orbit coupling a gap in r²SCAN+rVV10 is usually too narrow, so it needn't be nearer the real one than the gap without."], "values": {"host_band_gap_eV": 0.87, "stable_charges": [0], "transition_levels": []}, "structure": {"cell": {"a": 7.197, "b": 14.161, "c": 6.966}, "sites": [["Ba", "8j", 0.2038, 0.3632, 0], ["Zn", "4a", 0, 0, 0.25], ["Sb", "8j", 0.2054, 0.1104, 0]], "relaxed_in": "r²SCAN+rVV10", "starting_structure": "a measured one from the Crystallography Open Database"}, "ground_state": {"method": "r²SCAN+rVV10", "program": "our DFT code", "energy_above_hull_meV_per_atom": 0, "magnetic_order": "none"}, "notes_on_the_results": {"notes": ["VASP then ran DD-RSH-CAM on one of the defect's structures and on the perfect cell, with the atoms held. Those are the states that were stable in r²SCAN or might become so, and the hybrid hasn't tested any other charge. The valence-band top is the perfect cell's highest level, moved by r²SCAN's step from its k-point to the true top, and the gap of 0.9 eV is DD-RSH-CAM's by our DFT code. These values leave out spin–orbit coupling, which narrows the ground state's gap by 0.20 eV. DD-RSH-CAM's share of exact exchange falls from 100% at short range to 10% at long range, which is the inverse of the crystal's electronic permittivity, and is half way between at 0.4 Å.", "The defect is neutral at every Fermi level, with no level found in the gap. No positive state was found to be stable in the gap. No negative state was found to be stable in the gap.", "Counting from the valence-band top, the study from r²SCAN+rVV10's energies, in HSE06's gap of 0.8 eV, has no level in the gap.", "At a charge of 0, it has 4 Sb at 3.14 Å, 4 Ba at 3.50 Å and 2 Zn at 3.52 Å, where Zn had 4 Sb at 2.77 Å, 4 Ba at 3.37 Å and 2 Zn at 3.48 Å."]}, "run_times": {"this_property": ["Our DFT code, r²SCAN DFPT permittivity and Born charges with their ground state (10 atoms, 128 k-points, further k-points of its own for the field's response): 93 s on 16 vCPUs (AMD EPYC).", "Our DFT code, RPA@r²SCAN dielectric matrix at one q-point with its ground state (10 atoms, 4 k-points, 1,481 empty bands, 150 eV screening cutoff): 42 s on 16 vCPUs (AMD EPYC).", "Our DFT code, DD-RSH-CAM single point (10 atoms, 48 k-points): 2.7 min on 16 vCPUs (AMD EPYC).", "Our DFT code, DD-RSH-CAM's screened stand-in single point with band energies (10 atoms, 48 k-points, bands at 2 k-points): 3.1 min on 16 vCPUs (AMD EPYC).", "Our DFT code, r²SCAN single point, 2 runs (10 atoms): 12 s (32 k-points) and 15 s (128 k-points) on 4 vCPUs (AMD EPYC).", "Our DFT code, r²SCAN single point with band energies (10 atoms, 72 k-points, bands at 80 k-points): 10 s on 16 vCPUs (AMD EPYC).", "Our DFT code, r²SCAN single point with band energies, 2 runs (10 atoms): 9 s (48 k-points, bands at 4 k-points) and 18 s (72 k-points, bands at 22 k-points) on 4 vCPUs.", "Our DFT code, HSE06 single point with band energies (10 atoms, 48 k-points, bands at 2 k-points): 3.6 min on 16 vCPUs (AMD EPYC).", "Our DFT code, r²SCAN DFPT Γ-point phonons, permittivity and Born charges with their ground state (10 atoms, 128 k-points, further k-points of its own for the field's response): 8.3 min on 4 vCPUs (Intel Xeon 6975P-C).", "pydefect, finite-size charge corrections, 11 runs: 2 to 4 s each on 4 vCPUs (AMD EPYC), summing to 30 s.", "Its runs, timed or not, include those on the perfect crystal, and the semilocal search for the defect's structures."]}}